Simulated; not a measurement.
{"material": "amorphous SiO₂/largely crystalline HfO₂ with an oxide layer of 50% Al and 50% Dy", "family": "dipole layers between amorphous silica and largely crystalline hafnia", "design": {"dopant": "Al", "codopant": "Dy", "share": 50}, "added_cations_1e14_per_cm2": {"Al": 3.63, "Dy": 3.63}, "method": "Learned potentials made this structure. NEP89 quenched the two films, and PET-MAD relaxed them, and then, with every mass set to 25 u, melted the middle of the stack at 5000 K, held it at 3200 K for 4.5 ps, cooled it to 1400 K in 9 ps and then to 100 K, and relaxed it. r²SCAN in our DFT code at 500 eV (PAW, Γ point, dipole correction) then relaxed it for up to 12 steps, towards 0.12 eV/Å. Atoms tagged 0 stayed where the potentials put them, and those tagged 2 moved as one body. The undoped stacks' and crystalline oxides' values were calculated beforehand in our DFT code, with the same PAW files. A threshold shift is the vacuum step of a blank, which is the same stack with a layer of HfO₂, less this stack's. The learned potential is poor for open 4f shells, so it melted Y in place of Dy, and only the DFT relaxation tells the two apart. There Dy is trivalent, with its 4f electrons held in the core, so their levels are left out of the gap.", "check_against_measurements": "This method missed its check: for six elements, differences between mean shifts were 0.32 V off, where 0.25 was allowed and predicting no change gives 0.44. That supports a large change's direction, and not its size. The other quantities are unchecked. Measured with Al alone, in other stacks: +40 mV for each 10¹⁴/cm² (Suarez-Segovia et al., IEEE Electron Device Letters), and +0.12 V for 0.56 nm of its oxide (Zheng et al., IEEE Transactions on Electron Devices, 2022). Measured with Dy alone, in other stacks: about −0.25 V from a 1 nm cap, of which an unknown share reached the interface (Van Elshocht et al., Journal of Vacuum Science and Technology B 27, 209, 2009).", "limits": "There is no silicon channel, gate metal or fixed charge, and the layer was put at the interface by hand. The potentials have no explicit long-range electrostatics. PET-MAD's energies favour large dipoles more than r²SCAN's do, so it probably exaggerates differences between layers. The slab's free faces can set its gap. The melt's height is fixed by an assumed volume for each oxide, which the added thickness mostly repeats.", "note": "This is one small glass. Its step scatters from glass to glass by 0.6 to 1.2 V, depending on the layer, so only the mean of many is a prediction. A state's shares are as our DFT code divides it among the atoms, and another division would give other shares.", "caution": "Some of these results are doubtful; see the notes after them.", "zero_of_the_shifts": "The blank only adds HfO₂ to HfO₂, which should shift nothing, yet its vacuum step lies 0.26 ± 0.05 V from that of the stack with no layer, for an unknown cause. So the zero of these shifts is unsure by about that much, and those from the blank were mostly more negative than the measured ones. This layer's mean shift is negative from the blank and positive from the stack with no layer, so the calculation doesn't show which way it moves a threshold.", "threshold_shift_of_all_cells_V": {"mean": -0.203, "standard_error": 0.077, "cells": 127, "mean_from_the_stack_with_no_layer": 0.067}, "r2SCAN": {"vacuum_step_hafnia_less_silica_eV": -3.422, "slab_gap_eV": 1.942, "highest_filled_state_shares": {"O": 0.95, "Si": 0.04, "Hf": 0.0, "Dy": 0.0, "Al": 0.01}, "lowest_empty_state_shares": {"O": 0.4, "Si": 0.0, "Hf": 0.6, "Dy": 0.0, "Al": 0.0}, "threshold_shift_V": 1.878, "largest_force_left_eV_per_angstrom": 0.083, "dopants": {"Al": {"effective_coordination_number": 4.19, "oxygen_bond_angstrom": 1.789, "share_of_its_oxygens_on_Si": 0.57, "share_of_its_oxygens_on_Hf": 0.21}, "Dy": {"effective_coordination_number": 5.47, "oxygen_bond_angstrom": 2.285, "share_of_its_oxygens_on_Si": 0.63, "share_of_its_oxygens_on_Hf": 0.37}}, "Si_O_Si_bridges": 39, "oxygens_on_one_Si": 18, "O_O_bonds": 0}, "structure_from_the_learned_potentials": {"cell_angstrom": [10.5, 10.5, 29.0], "elements": "O Si Si Si O O O Si O O O O O O O Si O O Si Si O O Si O O Si O O Si O Si O Si O Si O O O Si O O O O O Si Si O O O Si O O O O Si O O Si O O O O O Si O Si O Si Si Si O O O O O Hf O Hf O O Hf Hf Hf Hf Hf O O O Hf O O O O Hf O Hf O O O O O O O O O O O O O Hf O Hf Hf O Hf Hf O O O O Hf Hf O O O Hf O O Hf O Hf Hf Hf O O O Hf O O O O Hf O O O O O Dy O Al Dy O Al O O Al O O Al O O Dy Dy O", "tags": "11101010011010101100010010001110100001111110111101101010100001010011101011112111111121212122222122121222122212212221111121112221112222112212212111111111111111111111", "positions_angstrom": [[9.198, 9.749, 13.963], [3.92, 5.947, 12.144], [0.511, 6.316, 14.97], [6.634, 8.382, 7.538], [4.912, 4.182, 15.33], [3.826, 2.789, 8.853], [4.708, 0.448, 10.383], [9.465, 2.589, 8.306], [0.504, 2.255, 7.842], [0.291, 4.715, 15.432], [8.879, 8.38, 10.474], [0.215, 10.23, 7.8], [3.002, 7.269, 11.923], [9.564, 5.928, 6.118], [9.174, 4.346, 12.866], [0.152, 10.073, 6.164], [1.042, 2.885, 11.956], [7.064, 4.688, 11.6], [8.408, 1.641, 5.869], [4.251, 2.934, 7.313], [5.741, 6.997, 7.54], [4.617, 10.264, 13.096], [5.97, 5.375, 7.461], [7.142, 5.053, 6.397], [4.708, 5.428, 10.809], [5.689, 0.572, 6.131], [8.088, 7.968, 6.995], [10.138, 7.206, 8.429], [0.244, 1.782, 11.035], [2.878, 4.715, 12.464], [5.973, 4.489, 10.422], [8.391, 1.663, 7.504], [4.434, 2.036, 10.19], [6.766, 9.087, 8.98], [2.854, 0.858, 6.177], [1.548, 0.157, 5.505], [4.211, 0.313, 5.461], [1.244, 0.945, 10.032], [9.799, 7.161, 10.011], [8.298, 6.821, 12.524], [5.767, 2.882, 10.514], [6.87, 8.317, 14.518], [3.385, 2.335, 11.342], [4.683, 4.481, 7.014], [0.148, 10.134, 13.328], [1.426, 7.449, 12.212], [5.133, 6.939, 16.294], [9.585, 2.349, 9.978], [3.076, 2.492, 6.252], [8.534, 5.396, 11.82], [9.146, 5.69, 10.356], [6.43, 4.784, 8.897], [4.851, 6.179, 13.406], [9.149, 4.119, 7.909], [9.898, 4.124, 16.631], [2.651, 0.53, 7.787], [0.693, 7.106, 10.836], [9.586, 7.378, 6.896], [9.504, 0.503, 5.47], [8.792, 3.213, 5.47], [6.974, 1.133, 5.28], [5.994, 2.152, 14.104], [6.045, 9.573, 6.625], [4.6, 2.727, 14.774], [5.433, 1.809, 7.168], [8.686, 4.574, 6.416], [10.255, 0.767, 12.212], [5.275, 9.992, 11.608], [2.582, 3.154, 12.425], [1.196, 0.878, 8.421], [5.542, 8.458, 11.216], [10.424, 8.464, 5.998], [8.462, 2.741, 19.838], [2.971, 2.828, 18.138], [1.268, 2.765, 20.084], [8.236, 6.832, 18.318], [10.103, 1.346, 21.904], [3.084, 4.213, 19.602], [4.772, 8.021, 20.112], [8.634, 3.243, 16.146], [4.614, 1.627, 18.075], [10.005, 4.189, 19.664], [10.096, 9.425, 19.57], [6.559, 9.424, 19.69], [6.603, 5.125, 23.293], [10.193, 8.036, 18.126], [4.854, 9.077, 23.657], [6.548, 2.429, 18.024], [4.854, 7.709, 22.187], [3.207, 2.534, 13.863], [3.099, 3.874, 21.707], [6.603, 6.592, 21.898], [10.106, 3.874, 21.71], [10.102, 5.123, 23.296], [3.101, 1.345, 21.902], [8.421, 1.559, 17.717], [4.85, 3.828, 23.658], [1.356, 9.073, 23.659], [6.267, 8.227, 18.168], [10.102, 6.593, 21.903], [4.816, 2.739, 19.945], [1.355, 3.827, 23.67], [1.352, 1.016, 23.72], [8.353, 1.02, 23.718], [4.954, 0.078, 19.405], [8.349, 6.271, 23.716], [6.61, 3.872, 21.71], [4.854, 1.018, 23.712], [3.141, 5.557, 18.037], [4.854, 2.459, 22.186], [6.61, 9.122, 21.704], [1.383, 1.493, 18.496], [1.352, 7.708, 22.184], [1.352, 6.27, 23.717], [8.354, 7.71, 22.185], [1.534, 6.86, 18.192], [7.18, 5.623, 14.827], [8.335, 8.068, 20.005], [8.032, 7.968, 16.699], [1.318, 0.057, 19.92], [10.103, 10.37, 23.29], [3.108, 9.402, 19.584], [10.29, 0.328, 17.86], [8.087, 0.412, 16.215], [3.105, 6.594, 21.902], [6.605, 10.374, 23.289], [10.105, 9.123, 21.703], [8.171, 0.032, 19.189], [6.628, 4.042, 19.546], [3.151, 8.081, 18.102], [1.352, 2.461, 22.193], [8.355, 2.463, 22.191], [3.102, 10.37, 23.289], [8.358, 3.828, 23.668], [8.367, 5.305, 19.93], [1.215, 5.314, 19.582], [3.102, 5.122, 23.294], [6.607, 1.344, 21.899], [2.92, 0.294, 17.944], [4.855, 6.27, 23.72], [8.356, 9.077, 23.66], [4.821, 6.685, 18.366], [3.102, 9.122, 21.702], [1.391, 8.046, 20.006], [6.644, 5.548, 18.114], [4.225, 1.722, 16.01], [1.021, 8.966, 12.606], [6.908, 10.418, 14.081], [6.923, 10.341, 11.81], [6.267, 8.361, 16.233], [9.72, 9.268, 16.067], [5.313, 9.821, 15.915], [7.222, 8.864, 10.624], [1.081, 10.417, 14.684], [4.879, 5.227, 19.85], [5.404, 5.816, 14.976], [9.627, 7.14, 14.965], [1.116, 6.468, 13.496], [8.028, 7.06, 14.192], [10.448, 3.005, 17.777], [9.658, 5.352, 17.705], [7.643, 3.682, 14.138], [3.465, 10.377, 14.929], [1.357, 7.002, 16.172]]}, "structure_after_r2SCAN": {"cell_angstrom": [10.5, 10.5, 29.0], "elements": "O Si Si Si O O O Si O O O O O O O Si O O Si Si O O Si O O Si O O Si O Si O Si O Si O O O Si O O O O O Si Si O O O Si O O O O Si O O Si O O O O O Si O Si O Si Si Si O O O O O Hf O Hf O O Hf Hf Hf Hf Hf O O O Hf O O O O Hf O Hf O O O O O O O O O O O O O Hf O Hf Hf O Hf Hf O O O O Hf Hf O O O Hf O O Hf O Hf Hf Hf O O O Hf O O O O Hf O O O O O Dy O Al Dy O Al O O Al O O Al O O Dy Dy O", "tags": "11101010011010101100010010001110100001111110111101101010100001010011101011112111111121212122222122121222122212212221111121112221112222112212212111111111111111111111", "positions_angstrom": [[8.887, 10.017, 13.81], [3.751, 6.122, 11.928], [0.063, 6.67, 14.826], [6.634, 8.382, 7.538], [4.515, 4.509, 15.262], [3.826, 2.789, 8.853], [4.56, 0.496, 10.271], [9.465, 2.589, 8.306], [0.504, 2.255, 7.842], [-0.119, 5.115, 15.398], [8.906, 8.64, 10.429], [0.215, 10.23, 7.8], [2.824, 7.452, 11.803], [9.564, 5.928, 6.118], [8.886, 5.085, 12.947], [0.152, 10.073, 6.164], [0.875, 3.075, 11.795], [6.869, 4.809, 11.591], [8.408, 1.641, 5.869], [4.251, 2.934, 7.313], [5.741, 6.997, 7.54], [4.392, 10.425, 12.902], [5.97, 5.375, 7.461], [7.142, 5.053, 6.397], [4.561, 5.53, 10.634], [5.689, 0.572, 6.131], [8.088, 7.968, 6.995], [10.138, 7.206, 8.429], [0.161, 1.867, 10.949], [2.694, 4.901, 12.249], [5.82, 4.539, 10.364], [8.391, 1.663, 7.504], [4.338, 2.079, 10.205], [6.766, 9.087, 8.98], [2.854, 0.858, 6.177], [1.548, 0.157, 5.505], [4.211, 0.313, 5.461], [1.195, 0.986, 10.036], [9.689, 7.34, 9.958], [7.598, 7.273, 12.184], [5.647, 2.946, 10.607], [6.424, 8.663, 14.311], [3.262, 2.412, 11.334], [4.683, 4.481, 7.014], [-0.111, 10.273, 13.225], [1.259, 7.594, 12.175], [4.648, 7.311, 16.087], [9.484, 2.391, 9.948], [3.076, 2.492, 6.252], [8.173, 5.817, 11.71], [8.789, 5.985, 10.254], [6.43, 4.784, 8.897], [4.684, 6.296, 13.197], [9.149, 4.119, 7.909], [9.351, 4.514, 16.465], [2.651, 0.53, 7.787], [0.483, 7.06, 10.898], [9.586, 7.378, 6.896], [9.504, 0.503, 5.47], [8.792, 3.213, 5.47], [6.974, 1.133, 5.28], [5.619, 2.481, 13.987], [6.045, 9.573, 6.625], [4.253, 3.051, 14.693], [5.433, 1.809, 7.168], [8.686, 4.574, 6.416], [10.127, 0.947, 12.154], [5.1, 10.007, 11.462], [2.394, 3.345, 12.269], [1.196, 0.878, 8.421], [5.342, 8.482, 11.093], [10.424, 8.464, 5.998], [7.871, 3.238, 19.747], [2.415, 3.295, 17.95], [0.703, 3.254, 19.903], [7.653, 7.269, 18.157], [9.517, 1.875, 21.717], [2.494, 4.69, 19.394], [4.227, 8.505, 19.912], [8.163, 3.585, 15.884], [4.076, 2.092, 17.938], [9.404, 4.646, 19.472], [9.506, 9.915, 19.386], [6.008, 9.859, 19.484], [6.017, 5.654, 23.106], [9.599, 8.44, 18.044], [4.268, 9.606, 23.47], [6.038, 2.842, 17.865], [4.268, 8.238, 22.0], [2.88, 2.772, 13.778], [2.513, 4.403, 21.52], [6.017, 7.121, 21.711], [9.52, 4.403, 21.523], [9.516, 5.652, 23.109], [2.515, 1.874, 21.715], [7.888, 1.929, 17.426], [4.264, 4.356, 23.471], [0.77, 9.602, 23.472], [5.793, 8.618, 17.965], [9.516, 7.122, 21.716], [4.25, 3.23, 19.778], [0.769, 4.355, 23.483], [0.766, 1.545, 23.532], [7.767, 1.549, 23.531], [4.425, 0.537, 19.232], [7.763, 6.8, 23.53], [6.024, 4.401, 21.523], [4.268, 1.547, 23.524], [2.559, 6.03, 17.836], [4.267, 2.988, 21.999], [6.024, 9.651, 21.517], [0.827, 1.945, 18.331], [0.766, 8.237, 21.997], [0.766, 6.799, 23.53], [7.768, 8.239, 21.998], [0.972, 7.344, 18.06], [6.797, 5.989, 14.728], [7.743, 8.553, 19.852], [7.58, 8.294, 16.465], [0.739, 0.538, 19.764], [9.517, 10.899, 23.103], [2.555, 9.883, 19.394], [9.76, 0.742, 17.676], [7.643, 0.725, 15.993], [2.519, 7.123, 21.715], [6.019, 10.902, 23.102], [9.519, 9.651, 21.516], [7.61, 0.483, 18.977], [6.064, 4.487, 19.358], [2.602, 8.552, 17.918], [0.766, 2.99, 22.006], [7.769, 2.992, 22.004], [2.516, 10.898, 23.102], [7.772, 4.357, 23.481], [7.795, 5.797, 19.77], [0.618, 5.787, 19.388], [2.516, 5.651, 23.107], [6.02, 1.873, 21.712], [2.381, 0.769, 17.832], [4.269, 6.799, 23.533], [7.77, 9.605, 23.473], [4.258, 7.135, 18.158], [2.516, 9.65, 21.515], [0.852, 8.539, 19.836], [6.069, 5.962, 17.938], [3.85, 2.051, 15.912], [0.79, 9.112, 12.51], [6.566, 10.76, 13.895], [6.732, 10.367, 11.726], [5.817, 8.715, 16.002], [9.351, 9.515, 15.884], [4.876, 10.168, 15.718], [7.146, 8.824, 10.667], [0.783, 10.549, 14.6], [4.288, 5.705, 19.646], [5.02, 6.122, 14.853], [9.195, 7.472, 14.573], [1.019, 6.715, 13.546], [7.551, 7.405, 13.932], [9.866, 3.416, 17.632], [8.984, 5.716, 17.513], [7.213, 4.101, 13.877], [3.13, 10.749, 14.622], [0.656, 7.545, 16.08]]}, "notes_on_the_results": {"known_limit": "Where our DFT code holds a lanthanide's 4f shell in the core, it uses pslibrary's PAW files with an added f projector. That projector was set by agreement with VASP, so a repeat in VASP isn't wholly independent. "}, "run_times": ["melt and quench of 2 cells with the learned potential PET-MAD, 64 runs (164 atoms): 2,225 to 6,183 s each on 4 vCPUs (AMD EPYC, Intel Xeon).", "r²SCAN relaxation in our DFT code, 128 runs (164 atoms): 113 to 864 s each on 16 vCPUs (AMD EPYC, Intel Xeon).", "HSE06 single point in our DFT code, 4 runs (164 atoms): 510 to 821 s each on 16 vCPUs (AMD EPYC, Intel Xeon)."]}